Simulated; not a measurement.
{"formula": "ScZr2Fe", "space_group": "Pnma", "property": "Bader charges", "method": {"name": "r²SCAN, with Bader's analysis of the density", "program": "our DFT code", "known_error": "In our tests on over 100 crystals, our DFT code's and VASP's mean charges of an element differed by 0.01 e in the median, and by about 0.3 e at most, in perchlorates, where our DFT code's match a calculation with all the electrons."}, "notes": ["A Bader charge is not an oxidation state: in a salt it's usually smaller, and in an alloy it also counts how the atoms share the space.", "Our own script averages the atoms' charges, and gives any maximum of the density on a bond between two like atoms of a non-metal or metalloid to those atoms.", "Electrons between the atoms, as in an electride, count as an atom's unless the density has a maximum there.", "The remaining notes are on the crystal's structure and ground state.", "r²SCAN puts the magnetic metals Cr, Fe and Co too low in energy beside many of their compounds, so one that has been made can seem unstable, most of all where that element is among its competing phases.", "r²SCAN can give a metal moments that are too large, or that the real one lacks, and can choose the wrong order."], "values": {"mean_charges_e": {"Sc": 1.29, "Zr": 0.47, "Fe": -2.24}, "mean_basin_volumes_Å3": {"Sc": 13.2, "Zr": 21.9, "Fe": 24.8}}, "structure": {"cell": {"a": 6.359, "b": 8.871, "c": 5.797}, "sites": [["Sc", "4c", 0.0329, 0.25, 0.1323], ["Zr", "8d", 0.1772, 0.0617, 0.6768], ["Fe", "4c", 0.391, 0.25, 0.9345]], "relaxed_in": "r²SCAN", "starting_structure": "a calculated one from the Alexandria database"}, "ground_state": {"method": "r²SCAN", "program": "our DFT code", "energy_above_hull_meV_per_atom": 144, "magnetic_order": "antiferromagnetic"}, "run_times": {"this_property": ["Our DFT code, r²SCAN single point with Bader charges (16 atoms, 294 k-points, spin-polarised): 2.6 min on 16 vCPUs (AMD EPYC)."]}}